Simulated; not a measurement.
{"formula": "SrCuF6", "space_group": "R-3m", "property": "magnetocrystalline anisotropy and orbital moments", "method": {"name": "r²SCAN with spin–orbit coupling, by second variation with a local stand-in for r²SCAN's exchange–correlation kernel in the spins' response", "program": "dft", "known_error": "On 20 ferromagnetic metals in our tests, given their measured structures and orders, it had the measured easy direction for 15 and the anisotropy constant within a factor of two for 10, but another order can reverse its sign."}, "notes": ["These values belong to the calculated collinear order, which may well not be the real one, and another order would have others.", "The finest k-mesh has 3,456 points, with 65 empty bands and a smearing of 0.1 eV.", "The remaining notes are on the crystal's structure and ground state.", "Without a U, r²SCAN can turn an insulating oxide or halide with moments into a metal.", "r²SCAN can give a metal moments that are too large, or that the real one lacks, and can choose the wrong order."], "caution": "The crystal's structure or ground state is in some doubt; see the notes after the results.", "values": {"anisotropy_constant_MJ_per_m3": null}, "structure": {"cell": {"a": 7.162, "c": 6.618}, "sites": [["Sr", "3a", 0, 0, 0], ["Cu", "3b", 0, 0, 0.5], ["F", "18h", 0.1162, 0.8838, 0.6682]], "relaxed_in": "r²SCAN", "starting_structure": "a calculated one from the Alexandria database"}, "ground_state": {"method": "r²SCAN", "program": "dft", "energy_above_hull_meV_per_atom": 0, "magnetic_order": "ferromagnetic", "kind_of_order_is_decided_in_this_method": false}, "notes_on_the_results": {"notes": ["None of the figures below is given as a value, since it is an oxide or a halide that comes out as a metal, which is often false and then spoils the anisotropy.", "Spin–orbit coupling is added to the collinear state by second variation. In r²SCAN the spin moments within atomic spheres are Cu 0.66, F 0.05 μB. The net spin moment gives μ₀M = 0.12 T.", "The easiest direction comes out as [0.24 0.61 1]. Spins along [0.92 1 −0.50] cost 0.0041 meV per magnetic atom more, and along [1 −0.49 0.36], the hardest, 0.0072. The barrier between the first two is K = 0.0067 MJ/m³, to within about 0.0004 from the k-points and their smearing.", "Orbital moments within atomic spheres, in second variation, with the spins along [0.24 0.61 1] and then along [0.92 1 −0.50], and positive where parallel to the atom's spin: Cu 0.033 and 0.034 μB.", "The remaining notes are on the crystal's structure and ground state.", "The crystal's relaxation moved far from the starting structure.", "The crystal's relaxation began in space group R-3 with 8 atoms in the primitive cell, and ended within 0.03 Å of the higher symmetry of space group R-3m.", "The magnetic order is undecided, since the lowest states are too close to rank with confidence."]}, "run_times": {"this_property": ["r²SCAN single point with force-theorem magnetic anisotropy, 2 runs (8 atoms, 432 k-points, spin-polarised): 52 s and 4.1 min (3,456-point k-mesh for the non-self-consistent bands) on 16 vCPUs (Intel Xeon).", "pymatgen, Ewald sums of magnetic dipoles: 1 s on 4 vCPUs (AMD EPYC).", "Together these used 79 vCPU-minutes."]}}